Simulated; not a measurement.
{"formula": "Mg4In2Sn3", "space_group": "P-1", "property": "Mössbauer parameters", "of": {"nucleus": "119Sn"}, "method": {"name": "r²SCAN", "program": "dft", "known_error": "In our tests its isomer shifts missed 27 measured ones by 0.12 mm/s on average, and its splittings were typically a quarter off, and too large for tin(II)."}, "notes": ["The parameters are for atoms at rest. Velocities are for the γ ray of 23.87 keV. The splitting has the sign of eQVzz, for the excited level's tabulated quadrupole moment Q of −132 mb (Stone, IAEA, INDC(NDS)-0833, 2021). A site's number counts its element's sites in the structure's order.", "The isomer shift is against CaSnO₃ or SnO₂, from the density at the nucleus by a straight line that is fitted to the measured shifts of 27 sites. How well it ranks similar crystals hasn't been tested.", "Spin–orbit coupling is left out, which can move the gradients at and beside In and Sn. In our tests it moved some heavy elements' by next to nothing, and Bi's in Bi₂Se₃ by over half.", "The remaining notes are on the crystal's structure and ground state.", "The crystal's structure is within 0.1 Å of space group C2/m.", "r²SCAN puts grey tin, the reference for Sn, about 0.1 eV per atom too far below white tin, the metal (against the real difference in Mehl et al., arXiv:2010.07168). So a metal's formation energy can be about 0.1 eV too high for each Sn atom, as our fit to measured intermetallics also finds, with a wide scatter. That changes its energy above the hull only where elemental Sn is a competing phase."], "structure": {"cell": {"a": 4.456, "b": 5.433, "c": 9.963, "alpha": 77.19, "beta": 89.87, "gamma": 65.85}, "sites": [["Mg", "2i", 0.0066, 0.986, 0.3338], ["Mg", "2i", 0.3359, 0.3277, 0.1108], ["In", "2i", 0.3348, 0.3318, 0.787], ["Sn", "1a", 0, 0, 0], ["Sn", "2i", 0.3323, 0.3347, 0.4301]], "relaxed_in": "r²SCAN", "starting_structure": "a calculated one from the Alexandria database"}, "values": {"sites": {"Sn1": {"isomer_shift_mm_per_s": 2.37, "quadrupole_splitting_mm_per_s": -0.64, "Vzz_1e21_V_per_m2": 7.51, "asymmetry": 0.35, "Vzz_axis": "at 88° to its shortest bond (to Mg)"}, "Sn2": {"isomer_shift_mm_per_s": 2.6, "quadrupole_splitting_mm_per_s": -0.24, "Vzz_1e21_V_per_m2": 2.85, "asymmetry": 0.24, "Vzz_axis": "at 78° to its shortest bond (to Mg)"}}, "mean_isomer_shift_mm_per_s": 2.53}, "ground_state": {"method": "r²SCAN", "program": "dft", "energy_above_hull_meV_per_atom": 115, "magnetic_order": "none"}, "notes_on_the_results": {"notes": ["At Sn2, a coarser mesh of k-points changes the quadrupole splitting by 0.02 mm/s.", "By Löwdin's projections, Sn1's valence shell holds 1.65 s and 3.29 p electrons, of which the p orbital along the axis of Vzz holds 0.97 electrons, and the two across it 1.16 each on average; Sn2's valence shell holds 1.70 s and 2.96 p electrons, of which the p orbital along the axis of Vzz holds 0.96 electrons, and the two across it 1.00 each on average. These counts move charge from anions to cations, so they compare only between sites with like neighbours, and to about 0.03 electron. In our tests an imbalance of under 0.2 electron followed the gradient poorly. In a few test crystals an s electron was worth about +3.6 mm/s of shift, and a p electron −0.4."]}, "run_times": {"this_property": ["r²SCAN single point with electric field gradients, 2 runs (9 atoms): 34 s (960 k-points) and 35 s (1,890 k-points) on 16 vCPUs (AMD EPYC).", "r²SCAN single point (9 atoms, 495 k-points): 20 s on 16 vCPUs (AMD EPYC).", "Together these used 24 vCPU-minutes."]}}